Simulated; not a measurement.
{"formula": "RuRh4In5", "space_group": "P4/mmm", "property": "orbital make-up of the electronic states", "method": {"name": "r²SCAN, with Löwdin's projections of the states", "program": "our DFT code", "known_error": "In our tests on 61 crystals, our DFT code and VASP agreed within 0.05 eV on a centre and 1 point on a share nine times in ten, but another choice of orbitals often changes a share by 10 to 60% of itself, and typically moves a centre by 0.1 eV, or by 0.3 for an early metal's d and 0.7 for a metal's p."}, "notes": ["Our DFT code projects the states on free atoms' orbitals, made orthogonal by Löwdin's method, and our own script averages over energy, so counts and shares are approximate.", "A shell's centre is the mean energy of the middle 80% of its filled states, over all its element's atoms, and its marks are the means around their 10% and 90% points. Its count includes its share of the bonds, so a formally empty shell has one too.", "Energies are from the Fermi level, and states are counted down to −12 eV, or −17 for In 5s and In 5p. A shell may have gaps between its marks, so its centre is a mean and needn't be a level. Weight in a distant band can pull a mark far out, and the centre too.", "Densities of states are of both spins, and are converged to about 5%, except beside narrow peaks and in dips. Those at the Fermi level are averaged over about 0.1 eV, so beside a steep edge they take in its tail.", "The rest of the states lies in shells that aren't named, such as most elements' outer s, or in no orbital, as between the atoms. Most metals' empty p shells aren't projected on, so their neighbours' counts and shares take in part of that weight.", "These states are calculated without spin–orbit coupling, which would split In 5p."], "values": {"filled_shells": {"Ru 4d": {"electrons_per_atom": 7.6, "centre_eV": -1.71, "lower_mark_eV": -4.1, "upper_mark_eV": -0.5}, "Rh 4d": {"electrons_per_atom": 8.5, "centre_eV": -2.53, "lower_mark_eV": -4.5, "upper_mark_eV": -1.2}, "In 5s": {"electrons_per_atom": 0.9, "centre_eV": -6.92, "lower_mark_eV": -9.2, "upper_mark_eV": -4.4}, "In 5p": {"electrons_per_atom": 2.0, "centre_eV": -4.12, "lower_mark_eV": -7.8, "upper_mark_eV": -1.5}}, "states_at_the_fermi_level_per_eV_per_atom": 0.32, "mean_states_per_eV_per_atom_in_ranges_from_the_fermi_level": {"−1.5 to 0 eV": 0.67, "−0.3 to 0 eV": 0.32, "0 to 0.3 eV": 0.41, "0 to 1.5 eV": 0.43}, "shares_at_the_fermi_level_percent": {"Rh 4d": 55, "In 5p": 21, "Ru 4d": 17, "In 5s": 1, "the rest": 6}, "states_at_the_fermi_level_per_eV_per_atom_of_its_element": {"Ru 4d": 0.54, "Rh 4d": 0.44, "In 5s": 0.009, "In 5p": 0.14}}, "structure": {"cell": {"a": 3.208, "c": 15.963}, "sites": [["Ru", "1a", 0, 0, 0], ["Rh", "2g", 0, 0, 0.2013], ["Rh", "2g", 0, 0, 0.4003], ["In", "1d", 0.5, 0.5, 0.5], ["In", "2h", 0.5, 0.5, 0.0981], ["In", "2h", 0.5, 0.5, 0.299]], "relaxed_in": "r²SCAN", "starting_structure": "a calculated one from the Alexandria database"}, "ground_state": {"method": "r²SCAN", "program": "our DFT code", "energy_above_hull_meV_per_atom": 28, "magnetic_order": "none"}, "notes_on_the_results": {"notes": ["Within 1.5 eV of the Fermi level the density of states, per eV and atom and averaged over about 0.1 eV, is highest (1.53) at the lower end of that range. Within 1.5 eV of the Fermi level it is lowest (0.30) at −0.05 eV."]}, "run_times": {"this_property": ["Our DFT code, r²SCAN single point with density of states (10 atoms, 363 k-points, 2,000-point k-mesh for the density of states): 23 s on 16 vCPUs (AMD EPYC)."]}}